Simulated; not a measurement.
{"formula": "Sr2AlSnS5", "space_group": "Cmc2_1", "property": "plasma frequency and Fermi velocity", "method": {"name": "r²SCAN", "program": "The DFT code and BoltzTraP2 26.3.1", "known_error": "In our tests on 28 metals, its plasma frequencies missed the measured ones by 13% in the median and were mostly too high, most of all in the magnets Fe and FeSn, at 1.7 and 2.6 times the measured."}, "notes": ["BoltzTraP2 interpolated the bands from 106 irreducible k-points. The sums over the Fermi surface are at 300 K, without spin–orbit coupling. The plasma frequency is Drude's, unscreened. All electrons are taken to have one mean free path λ, which isn't calculated. Correlations that make electrons heavier are left out."], "structure": {"cell": {"a": 3.885, "b": 17.647, "c": 12.522}, "sites": [["Sr", "4a", 0, 0.1105, 0], ["Sr", "4a", 0, 0.1279, 0.3539], ["Al", "4a", 0, 0.4463, 0.2527], ["Sn", "4a", 0, 0.2089, 0.6456], ["S", "4a", 0, 0.0323, 0.6571], ["S", "4a", 0, 0.2846, 0.9997], ["S", "4a", 0, 0.322, 0.3016], ["S", "4a", 0, 0.3502, 0.6737], ["S", "4a", 0, 0.495, 0.9086]], "relaxed_in": "r²SCAN", "starting_structure": "a calculated one from the Alexandria database"}, "values": {"plasma_frequency_eV": 1.71, "rms_fermi_velocity_1e5_m_per_s": 2.94, "resistivity_times_mean_free_path_1e-16_ohm_m2": 53.0, "lowest_plasma_frequency_eV": 1.35, "highest_plasma_frequency_eV": 2.13, "resistivity_times_mean_free_path_along_best_axis_1e-16_ohm_m2": 34.6, "resistivity_times_mean_free_path_along_worst_axis_1e-16_ohm_m2": 77.9}, "ground_state": {"method": "r²SCAN", "program": "dft", "energy_above_hull_meV_per_atom": 68, "magnetic_order": "none"}, "notes_on_the_results": {"notes": ["The plasma frequency is 2.13 eV along a, 1.55 along c and 1.35 along b, with a root mean square of 1.71. On their own k-mesh, these sums have 0.31 states per eV and atom at the Fermi level.", "The resistivity times λ is 34.6 × 10⁻¹⁶ Ω m² along a, 67.0 along c and 77.9 along b, with a harmonic mean of 53.0."]}, "run_times": {"this_property": ["r²SCAN single point with band energies, 3 runs (18 atoms, 120 k-points): from 19 s (bands at 48 k-points) to 50 s (bands at 320 k-points) on 16 vCPUs (AMD EPYC), summing to 96 s.", "BoltzTraP2, band interpolation and Boltzmann transport, 2 runs (18 atoms, 2 bands): 2 s (48 irreducible k-points) and 3 s (106 irreducible k-points) on 4 vCPUs (AMD EPYC).", "Together these used 26 vCPU-minutes."]}}